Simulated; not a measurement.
{"formula": "ZrSn(PO4)2", "space_group": "C2/m", "property": "core-level binding energy in X-ray photoemission", "of": {"line": "O 1s"}, "method": {"name": "HSE06 without the valence electrons' spin–orbit coupling, with a core electron taken out of one atom in a supercell of 48 atoms, and the valence electrons relaxed (ΔSCF)", "program": "dft", "known_error": "In our tests without moments, this calculation in HSE06 missed 25 measured lines of B to Ti by 0.45 eV on average, mostly on the low side."}, "notes": ["The hole leaves the supercell charged. The DFT code adds 0.68 eV for its periodic images, with the electrons' permittivity of 3.3 to 3.7 that it gives in r²SCAN.", "Counted from the valence band's top, an energy tells as much of that top as of the atom's charge, and a spectrum that is counted from the Fermi level would lie higher.", "The sites of O are numbered as the structure lists them, and a value without a site is the mean over its atoms.", "The energies are the calculation's own, with no measured line to set their scale. In the supercell, the DFT code's search for a lower state of the electrons was off. Satellites, vibrations and surfaces are left out.", "The remaining notes are on the crystal's structure and ground state.", "The gap in r²SCAN is typically 20 to 30% too narrow, by our tests."], "values": {"binding_energy_from_the_valence_band_top_eV": 528.38, "binding_energy_from_the_valence_band_top_by_site_eV": {"O1": 528.47, "O2": 527.77, "O3": 528.64}, "counted_from": "the valence band's top"}, "structure": {"cell": {"a": 8.357, "b": 5.371, "c": 7.499, "beta": 89.8}, "sites": [["Zr", "2a", 0, 0, 0], ["Sn", "2c", 0, 0, 0.5], ["P", "4i", 0.356, 0, 0.77], ["O", "4i", 0.2334, 0, 0.923], ["O", "4i", 0.2837, 0, 0.5866], ["O", "8j", 0.0373, 0.2647, 0.2038]], "relaxed_in": "r²SCAN", "starting_structure": "a calculated one from the Alexandria database"}, "ground_state": {"method": "r²SCAN", "program": "dft", "energy_above_hull_meV_per_atom": 59, "magnetic_order": "none"}, "notes_on_the_results": {"notes": ["The same calculation in plain r²SCAN gives a mean of 529.59 eV. Part of that difference is the core's own, and alike in all of the element's crystals."]}, "run_times": {"this_property": ["HSE06 single point (12 atoms, 36 k-points): 30 s on 16 vCPUs (Intel Xeon).", "r²SCAN DFPT permittivity and Born charges with their ground state (12 atoms, 48 k-points, further k-points of its own for the field's response): 15 s on 16 vCPUs (AMD EPYC).", "pydefect, image-charge correction: 1 s on 4 vCPUs (Intel Xeon).", "HSE06 ΔSCF core-level binding energy from a ground state and a spin-polarised core-hole run, 3 runs (48 atoms, 9 k-points): 8.7 to 26 min each on 16 vCPUs (Intel Xeon), summing to 44 min.", "r²SCAN single point (12 atoms, 36 k-points): 7 s on 4 vCPUs (Intel Xeon).", "r²SCAN ΔSCF core-level binding energy from a ground state and a spin-polarised core-hole run, 3 runs (48 atoms, 9 k-points): 36 to 69 s each on 16 vCPUs (Intel Xeon), summing to 2.5 min.", "Together these used 12 vCPU-hours."]}}